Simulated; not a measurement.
{"formula": "La3NbO7", "space_group": "Cmcm", "property": "point defect", "of": {"defect": "O vacancy", "site": ["O", "16h", 0.1244, 0.3148, 0.5339]}, "method": {"name": "HSE06 supercell at one k-point, with the atoms held where r²SCAN left them after a search in PBEsol, and corrected for its size", "program": "VASP 6.6.1, with our DFT code for the band gap and the permittivities, and pydefect 0.10.1 for the correction", "known_error": "Seven anion vacancies' levels were 0.5 eV from measured ones on average."}, "notes": ["Only the nearest neighbours are listed, so longer bonds may be left out.", "In such a compound of Nb, HSE06's gap may be too wide as well as too narrow, and the levels' depths err with it.", "The remaining notes are on the crystal's structure and ground state.", "A measured crystal that otherwise matches it is reported with a distortion to a lower symmetry, which the calculated one lacks.", "In a wide-gap oxide of Ti, V, Nb, Ta, Mo or W, the gap in r²SCAN is typically 0 to 15% below the measured edge of absorption, by our tests."], "caution": "Some of these results are doubtful; see the notes after them.", "structure": {"cell": {"a": 11.195, "b": 7.56, "c": 7.785}, "sites": [["La", "4a", 0, 0, 0], ["La", "8g", 0.2258, 0.3004, 0.25], ["Nb", "4b", 0, 0.5, 0], ["O", "4c", 0, 0.4352, 0.25], ["O", "8g", 0.13, 0.0254, 0.25], ["O", "16h", 0.1244, 0.3148, 0.5339]], "relaxed_in": "r²SCAN", "starting_structure": "a calculated one from the Materials Project"}, "values": {"host_band_gap_eV": 4.34, "stable_charges": [2, 1, 0], "further_charges_may_be_stable": true, "transition_levels": [{"charges": "+2/+1", "above_valence_band_eV": 3.79, "below_conduction_band_eV": 0.56}, {"charges": "+1/0", "above_valence_band_eV": null, "below_conduction_band_eV": null}]}, "ground_state": {"method": "r²SCAN", "program": "our DFT code", "energy_above_hull_meV_per_atom": 0, "magnetic_order": "none"}, "notes_on_the_results": {"notes": ["The perfect crystal gains by a distortion that a defect or a carrier set off in another calculation, so it is probably unstable at 0 K, and these numbers are for the undistorted form.", "Charges from +2 to 0 were calculated, in a supercell of 66 atoms whose images lie 10.3 Å apart. There, at one mean-value k-point, away from Γ, VASP relaxed six defect structures with PBEsol, and then, with r²SCAN, the best at each charge that the defect held. A relaxation stops, often at its first step in the second functional, once it is predicted to gain under 4 meV more in the first or 8 meV in the second, and that gain is counted. One that runs out of steps may have up to 50 meV left. The size correction (after Kumagai and Oba) uses a static permittivity taken as 34 to over 200 by axis. In our DFT code's perturbation theory with r²SCAN a polar vibration is imaginary, at 51i cm⁻¹, so the crystal has no static permittivity of its own, and that vibration is taken as real and very soft. Of three sites it is on the one that is lowest at a charge of +2, by 0.61 and 1.22 eV in PBEsol. Its other charges were started only there, and on another site its levels may differ.", "VASP then ran HSE06 on two of the defect's structures and on the perfect cell, with the atoms held. Those are the states that were stable in r²SCAN or might become so, and the hybrid hasn't tested any other charge. The valence-band top is the perfect cell's highest level, moved by r²SCAN's step from its k-point to the true top, and the gap of 4.3 eV is HSE06's by our DFT code.", "As the Fermi level rises through the gap, the defect's charge goes from +2 to +1, then 0. (+2/+1) lies 3.79 eV above the valence-band top and 0.56 eV below the conduction-band bottom. (+1/0) isn't settled: at a charge of 0, a further electron may well be held like the one before it, but this method can't show by how much. It isn't known whether the defect can turn negative.", "Counting from the valence-band top, the study from r²SCAN's energies, in the same gap, has (+2/+1) at 3.63 eV; (+1/0) not settled. That study's energy at a charge of +1 isn't plain r²SCAN's, whose self-interaction tends to spread a carrier. The trapped electron's energy is taken from its orbital, as calculated in the same structure without that carrier.", "At a charge of +2, one O atom nearby moves 1.2 Å, to lie between two empty sites, and then has 1 Nb at 1.93 Å and 2 La at 2.60 Å. At a charge of +1, with one unpaired electron and 64% of the atoms' spin on one Nb, one O atom nearby moves 1.1 Å, to lie between two empty sites, and then has 1 Nb at 1.99 Å and 3 La at 2.55 to 2.82 Å, while one other O atom moves 0.6 Å towards the site.", "With self-interaction taken out, the study in r²SCAN traps an electron 0.71 eV from the conduction-band bottom, at a charge of +1. Methods can differ by half an eV or more on such a carrier, even on one structure.", "Another form of this crystal is 3 meV per atom lower, so this one may be unstable to a distortion that this supercell can't hold."]}, "run_times": {"this_property": ["Our DFT code, r²SCAN single point (22 atoms, 36 k-points): 13 s on 4 vCPUs (AMD EPYC).", "Our DFT code, HSE06 single point with band energies (22 atoms, 3×3×3 k-mesh, bands at 5 k-points): 2.2 min on 16 vCPUs (AMD EPYC).", "Our DFT code, r²SCAN single point with band energies (22 atoms, 64 k-points, bands at 4 k-points): 24 s on 4 vCPUs (AMD EPYC).", "Our DFT code, r²SCAN DFPT Γ-point phonons, permittivity and Born charges with their ground state (22 atoms, 36 k-points, further k-points of its own for the field's response): 80 s on 16 vCPUs (AMD EPYC).", "pydefect, finite-size charge corrections, 11 runs: 2 to 7 s each on 4 vCPUs, summing to 34 s.", "Its runs, timed or not, include those on the perfect crystal, and the semilocal search for the defect's structures."]}}